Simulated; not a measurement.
{"formula": "Sc2Cu4Ga3", "space_group": "Cmce", "property": "Bader charges", "method": {"name": "r²SCAN, with Bader's analysis of the density", "program": "our DFT code", "known_error": "In our tests on over 100 crystals, our DFT code's and VASP's mean charges of an element differed by 0.01 e in the median, and by about 0.3 e at most, in perchlorates, where our DFT code's match a calculation with all the electrons."}, "notes": ["Sites are numbered by element in the order of the structure's list, and are given only where an element's atoms differ by 0.05 e or more.", "A Bader charge is not an oxidation state: in a salt it's usually smaller, and in an alloy it also counts how the atoms share the space.", "Our own script averages the atoms' charges, and gives any maximum of the density on a bond between two like atoms of a non-metal or metalloid to those atoms.", "Electrons between the atoms, as in an electride, count as an atom's unless the density has a maximum there."], "values": {"mean_charges_e": {"Sc": 1.56, "Cu": -0.6, "Ga": -0.24}, "charges_of_unlike_sites_e": {"Cu1": -0.63, "Cu2": -0.57, "Ga1": -0.34, "Ga2": -0.18}, "mean_basin_volumes_Å3": {"Sc": 11.7, "Cu": 15.8, "Ga": 16.6}}, "structure": {"cell": {"a": 5.255, "b": 14.772, "c": 7.031}, "sites": [["Sc", "8f", 0, 0.0988, 0.3956], ["Cu", "8e", 0.25, 0.4281, 0.25], ["Cu", "8f", 0, 0.168, 0.0096], ["Ga", "4a", 0, 0, 0], ["Ga", "8e", 0.25, 0.2592, 0.25]], "relaxed_in": "r²SCAN", "starting_structure": "a calculated one from the Alexandria database"}, "ground_state": {"method": "r²SCAN", "program": "our DFT code", "energy_above_hull_meV_per_atom": 67, "magnetic_order": "none"}, "run_times": {"this_property": ["Our DFT code, r²SCAN single point with Bader charges (18 atoms, 320 k-points): 24 s on 16 vCPUs (AMD EPYC)."]}}